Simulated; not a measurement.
{"formula": "K2Ag2SnSe4", "space_group": "P2/c", "property": "orbital make-up of the electronic states", "method": {"name": "r²SCAN+rVV10, with Löwdin's projections of the states", "program": "our DFT code", "known_error": "In our tests on 61 crystals, our DFT code and VASP agreed within 0.05 eV on a centre and 1 point on a share nine times in ten, but another choice of orbitals often changes a share by 10 to 60% of itself, and typically moves a centre by 0.1 eV, or by 0.3 for an early metal's d and 0.7 for a metal's p."}, "notes": ["Our DFT code projects the states on free atoms' orbitals, made orthogonal by Löwdin's method, and our own script averages over energy, so counts and shares are approximate.", "A shell's centre is the mean energy of the middle 80% of its filled states, over all its element's atoms, and its marks are the means around their 10% and 90% points. Its count includes its share of the bonds, so a formally empty shell has one too.", "Energies are from the valence-band top, and states are counted down to −12 eV, or −17 for K 3p, Sn 5s, Sn 5p and Se 4p. A shell may have gaps between its marks, so its centre is a mean and needn't be a level. Weight in a distant band can pull a mark far out, and the centre too.", "The shares of the highest filled and the lowest empty state are means over any states that are degenerate with them. Those within 0.3 eV can differ, since a flatter band nearby can outweigh that state.", "These states are calculated without spin–orbit coupling, which would split Se 4p and Sn 5p.", "The remaining notes are on the crystal's structure and ground state.", "r²SCAN+rVV10 puts Cu's and Ag's filled d levels too high, so such a compound's gap is typically 0.6 to 1.1 eV too narrow, and can close."], "caution": "Some of these results are doubtful; see the notes after them.", "values": {"filled_shells": {"K 3p": {"electrons_per_atom": 6.0, "centre_eV": -13.77, "lower_mark_eV": -13.9, "upper_mark_eV": -13.6}, "Ag 4d": {"electrons_per_atom": 9.9, "centre_eV": -3.21, "lower_mark_eV": -4.2, "upper_mark_eV": -1.4}, "Sn 5s": {"electrons_per_atom": 1.3, "centre_eV": -8.02, "lower_mark_eV": -13.2, "upper_mark_eV": -5.6}, "Sn 5p": {"electrons_per_atom": 2.1, "centre_eV": null, "lower_mark_eV": null, "upper_mark_eV": -1.9}, "Se 4p": {"electrons_per_atom": 4.8, "centre_eV": -2.13, "lower_mark_eV": -4.6, "upper_mark_eV": -0.4}}, "shares_within_0.3_eV_of_the_valence_band_top_percent": {"Se 4p": 78, "Ag 4d": 19, "Sn 5p": 1, "the rest": 3}, "shares_within_0.3_eV_of_the_conduction_band_bottom_percent": {"Se 4p": 39, "Sn 5s": 18, "Ag 4d": 1, "the rest": 42}, "shares_of_the_highest_filled_state_percent": {"Se 4p": 80, "Ag 4d": 18, "the rest": 2}, "shares_of_the_lowest_empty_state_percent": {"Se 4p": 31, "Sn 5s": 16, "Ag 4d": 1, "the rest": 52}}, "structure": {"cell": {"a": 7.582, "b": 5.812, "c": 12.249, "beta": 113.65}, "sites": [["K", "2a", 0, 0, 0], ["K", "2e", 0, 0.4759, 0.25], ["Ag", "4g", 0.5019, 0.2495, 0.0298], ["Sn", "2f", 0.5, 0.7489, 0.25], ["Se", "4g", 0.2629, 0.0294, 0.8092], ["Se", "4g", 0.2638, 0.4762, 0.5739]], "relaxed_in": "r²SCAN+rVV10", "starting_structure": "a measured one from the Crystallography Open Database"}, "ground_state": {"method": "r²SCAN+rVV10", "program": "our DFT code", "energy_above_hull_meV_per_atom": 0, "magnetic_order": "none"}, "notes_on_the_results": {"notes": ["Part of Sn 5p lies far down, among the s bands, which pull its lower mark down to −12.4 eV, and can pull its centre too, which comes out at −5.19 eV, so neither is given as a value.", "The highest energy at which K 3p holds most of the states is −13.66 eV, and the next band begins 0.25 eV above that.", "The rest of the states lies in shells that aren't named, such as most elements' outer s, or in no orbital, as between the atoms. At the conduction-band bottom it is so large that the named shells are a poor description. Most metals' empty p shells aren't projected on, so their neighbours' counts and shares take in part of that weight."]}, "run_times": {"this_property": ["Our DFT code, r²SCAN+rVV10 single point with density of states (18 atoms, 60 k-points, 400-point k-mesh for the density of states): 74 s on 16 vCPUs (AMD EPYC)."]}}